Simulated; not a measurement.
{"formula": "Ba2Ca(BO3)2", "space_group": "C2/m", "property": "Seebeck coefficient against doping and temperature", "of": {"carriers": "holes"}, "method": {"name": "Boltzmann equation at a constant relaxation time, on HSE06's bands with spin–orbit coupling, as our own script fitted them to its levels and r²SCAN's", "program": "The DFT code and BoltzTraP2 26.3.1"}, "notes": ["BoltzTraP2 interpolated the bands from 233 k-points that symmetry leaves distinct, and misses further points near the edges by about 1 meV.", "Each mass is that of one parabolic band with as many holes and the same conductivity or Seebeck coefficient.", "While one sign of carrier conducts, the coefficient depends on how the relaxation time changes with energy, and not on its length. The second set of values has scattering in proportion to the density of states, which in doped crystals missed measurements by more, nearly always falling short, and sometimes had the wrong sign.", "Doping only moves the Fermi level in the static crystal's bands, which is crude at 10²¹ per cm³. Phonon drag and polarons are left out, and whether the crystal can be so doped or so heated isn't calculated.", "The remaining notes are on the crystal's structure and ground state.", "The gap in r²SCAN is typically 20 to 30% too narrow, by our tests."], "caution": "Some of these results are doubtful; see the notes after them.", "values": {"net_doping_per_cm3": [1e+18, 1e+19, 1e+20, 1e+21], "seebeck_coefficient_microvolt_per_K": {"300 K": [690, 492, 298, 132], "600 K": [783, 585, 388, 197], "900 K": [821, 623, 425, 228]}, "seebeck_coefficient_with_scattering_by_density_of_states_microvolt_per_K": {"300 K": [620, 422, 230, 73], "600 K": [721, 522, 326, 144], "900 K": [774, 576, 378, 186]}, "seebeck_coefficient_by_axis_microvolt_per_K": {"best conducting": {"300 K": [694, 497, 302, 136], "600 K": [785, 586, 389, 197], "900 K": [819, 620, 422, 224]}, "second": {"300 K": [682, 484, 290, 126], "600 K": [781, 582, 385, 197], "900 K": [826, 627, 429, 234]}, "third": {"300 K": [667, 469, 275, 118], "600 K": [771, 573, 376, 192], "900 K": [832, 634, 437, 246]}}, "conductivity_over_relaxation_time_1e18_per_ohm_m_s": {"300 K": [0.009, 0.09, 0.88, 7.9], "600 K": [0.0072, 0.072, 0.72, 6.7], "900 K": [0.0058, 0.058, 0.58, 5.4]}, "conductivity_over_relaxation_time_by_axis_1e18_per_ohm_m_s": {"best conducting": {"300 K": [0.018, 0.18, 1.8, 17], "600 K": [0.015, 0.15, 1.5, 14], "900 K": [0.012, 0.12, 1.2, 11]}, "second": {"300 K": [0.0076, 0.076, 0.75, 6.3], "600 K": [0.0058, 0.058, 0.58, 5.3], "900 K": [0.0047, 0.047, 0.47, 4.4]}, "third": {"300 K": [0.0011, 0.011, 0.11, 0.82], "600 K": [0.00076, 0.0076, 0.075, 0.66], "900 K": [0.00061, 0.0061, 0.06, 0.56]}}, "fermi_level_below_the_valence_band_top_eV": {"300 K": [-0.14, -0.08, -0.02, 0.06], "600 K": [-0.35, -0.23, -0.11, 0.03], "900 K": [-0.58, -0.4, -0.22, -0.03]}, "conductivity_mass_in_electron_masses": {"300 K": [3.1, 3.1, 3.2, 3.6], "600 K": [3.9, 3.9, 3.9, 4.2], "900 K": [4.9, 4.9, 4.9, 5.2]}, "seebeck_mass_in_electron_masses": {"300 K": [4.6, 4.6, 4.6, 5.1], "600 K": [4.7, 4.7, 4.7, 4.7], "900 K": [4.2, 4.2, 4.2, 4.1]}, "highest_power_factor_over_relaxation_time_1e10_W_per_m_K2_s": {"300 K": 14, "600 K": 26, "900 K": 28}, "doping_at_that_power_factor_per_cm3": {"300 K": 1e+21, "600 K": 1e+21, "900 K": 1e+21}, "seebeck_coefficient_at_that_power_factor_microvolt_per_K": {"300 K": 132, "600 K": 197, "900 K": 228}, "gap_of_these_bands_eV": 5.9}, "structure": {"cell": {"a": 9.674, "b": 5.446, "c": 6.64, "beta": 119.52}, "sites": [["Ba", "4i", 0.2115, 0, 0.6843], ["Ca", "2a", 0, 0, 0], ["B", "4i", 0.4371, 0, 0.2449], ["O", "4i", 0.2771, 0, 0.1763], ["O", "8j", 0.0176, 0.2805, 0.2733]], "relaxed_in": "r²SCAN", "starting_structure": "a measured one from the Crystallography Open Database"}, "ground_state": {"method": "r²SCAN", "program": "dft", "energy_above_hull_meV_per_atom": 0, "magnetic_order": "none"}, "notes_on_the_results": {"notes": ["The bands are r²SCAN's, corrected by a fit to HSE06's own levels at 56 k-points. Near the edges the fit misses a point that is left out of it by about 2 meV, on average.", "The bands have a gap of 5.90 eV, against a gap of 4.82 eV in r²SCAN with spin–orbit coupling.", "Within 0.3 eV of their top, the valence bands have maxima at Γ (one valley) and at the zone-boundary point k = (0, 0, 0.5) (one valley, 0.07 eV lower). Here k is in the reciprocal axes of the conventional cell. Valleys with a barrier of under 15 meV between them count as one.", "The values without an axis are for grains of all orientations side by side. In so low a symmetry the axes are the conductivity's principal ones, which are found anew at each doping and temperature. It can conduct under 5% as well along the third as it does at best, so the coefficient there is of little use.", "The highest power factor is sought among the dopings of 10¹⁷ to 10²¹ per cm³ that give the coefficient the carriers' own sign, and leave the Fermi level within 0.5 eV of the gap. At 300, 600 and 900 K it is still rising at one of those limits."], "on_the_method": {"known_error": "In our only tests with gaps over 1 eV in r²SCAN, on three oxides and TiCoSb, whose gaps reach 2.2 eV, it fell short of all 14 measured coefficients, typically by a third."}}, "run_times": {"this_property": ["r²SCAN+SOC single point with band energies, 6 runs (11 atoms, 60 k-points): from 7 s (bands at 14 k-points) to 22 s (bands at 85 k-points) on 16 vCPUs (AMD EPYC), summing to 78 s.", "Gaussian-process model of a hybrid's correction to the bands, 3 runs: 1 to 3 s each on 4 vCPUs (AMD EPYC), summing to 6 s.", "HSE06+SOC single point with band energies, 2 runs (11 atoms, 36 k-points, light settings): 81 s (bands at 19 k-points) and 90 s (bands at 24 k-points) on 16 vCPUs (AMD EPYC).", "BoltzTraP2, band interpolation and Boltzmann transport (11 atoms, 10 bands, 233 irreducible k-points): 12 s on 4 vCPUs (AMD EPYC).", "BoltzTraP2, band interpolation and search for valleys (11 atoms, 10 bands, 233 irreducible k-points): 3 s on 4 vCPUs (AMD EPYC).", "Together these used 68 vCPU-minutes."]}}